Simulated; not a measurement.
{"formula": "C10H7ClN4", "space_group": "P-1", "property": "effective masses", "method": {"name": "r²SCAN+rVV10 without spin–orbit coupling or phonons, as the bare bands' conductivity masses, averaged over each edge's carriers at 300 K", "program": "The DFT code and BoltzTraP2 26.3.1"}, "notes": ["A carrier's mass is the harmonic mean over directions.", "The distance to the next band is the least at one k-point, among the states within 0.1 eV of the edge.", "Coordinates of k are in the reciprocal axes of the conventional cell.", "The remaining notes are on the crystal's structure and ground state.", "In a crystal of molecules, the gap in r²SCAN+rVV10 was typically 35 to 45% narrower than by G₀W₀ in our tests."], "structure": {"cell": {"a": 6.675, "b": 7.499, "c": 9.811, "alpha": 76.19, "beta": 82.38, "gamma": 77.09}, "sites": [["C", "2i", 0.1553, 0.2583, 0.1484], ["C", "2i", 0.1806, 0.21, 0.7946], ["C", "2i", 0.1861, 0.1763, 0.0301], ["C", "2i", 0.1912, 0.148, 0.2798], ["C", "2i", 0.247, 0.018, 0.7986], ["C", "2i", 0.2517, 0.9783, 0.0503], ["C", "2i", 0.2566, 0.9511, 0.3011], ["C", "2i", 0.2824, 0.9013, 0.9283], ["C", "2i", 0.2842, 0.8693, 0.1865], ["C", "2i", 0.2977, 0.8355, 0.4454], ["H", "2i", 0.1016, 0.409, 0.1323], ["H", "2i", 0.1692, 0.2133, 0.3698], ["H", "2i", 0.1629, 0.8585, 0.5205], ["H", "2i", 0.2667, 0.9658, 0.703], ["H", "2i", 0.3323, 0.7188, 0.2005], ["H", "2i", 0.3388, 0.6863, 0.4462], ["H", "2i", 0.4256, 0.8726, 0.4849], ["N", "2i", 0.1508, 0.2902, 0.901], ["N", "2i", 0.349, 0.7064, 0.9482], ["N", "2i", 0.3924, 0.6444, 0.84], ["N", "2i", 0.4393, 0.5737, 0.7481], ["Cl", "2i", 0.1308, 0.3564, 0.6295]], "relaxed_in": "r²SCAN+rVV10", "starting_structure": "a measured one from the Crystallography Open Database"}, "values": {"electron_mass_mₑ": 4.9, "electron_masses_by_direction_mₑ": {"at 14° from b": 3.0, "at 7° from [10−1]": 5.2, "at 14° from [1−11]": 12}, "electron_density_of_states_mass_mₑ": 5.2, "effective_density_of_conduction_states_at_300_K_per_cm3": 3e+20, "conduction_bottom_at": "zone-boundary point k = (0.5, 0.5, 0.5)", "distance_to_the_next_conduction_band_eV": 0.04, "hole_mass_mₑ": 5.1, "hole_masses_by_direction_mₑ": {"at 6° from [111]": 3.2, "at 9° from [01−1]": 5.7, "at 19° from the normal to the bc plane": 9.9}, "hole_density_of_states_mass_mₑ": 6.1, "effective_density_of_valence_states_at_300_K_per_cm3": 3.8e+20, "valence_top_at": "near k = (0.3, 0.52, 0.58)", "distance_to_the_next_valence_band_eV": 0.02}, "ground_state": {"method": "r²SCAN+rVV10", "program": "dft", "energy_above_hull_meV_per_atom": 342, "magnetic_order": "none"}, "notes_on_the_results": {"notes": ["The valence band comes within 0.02 eV of its top at the zone-boundary point k = (0.5, 0.5, 0.5) too.", "The remaining notes are on the crystal's structure and ground state.", "Its volume ends 7% smaller than in the measured structure from which it began. The calculation leaves out thermal and zero-point expansion."], "on_the_method": {"known_error": "We have no test on crystals of molecules or on bands as narrow as its electrons' and holes', whose masses depend strongly on the functional, and whose real carriers often hop as small polarons."}}, "run_times": {"this_property": ["r²SCAN+rVV10 single point with band energies, 6 runs (44 atoms, 24 k-points): from 4 s (bands at 1 k-point) to 33 s (bands at 320 k-points) on 16 vCPUs, summing to 1.9 min.", "BoltzTraP2, band interpolation and Boltzmann transport (44 atoms, 4 bands, 450 irreducible k-points): 5 s on 4 vCPUs (Intel Xeon).", "Together these used 30 vCPU-minutes."]}}